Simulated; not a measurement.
{"formula": "BiInTe2", "space_group": "R-3m", "property": "band gap", "method": {"name": "HSE06, without phonons or spin–orbit coupling, but for the values that name the coupling", "program": "dft", "known_error": "In our tests HSE06 closed several narrow gaps, of up to 0.3 eV, and an optical one of 0.75 eV. A zero can also be false where the real crystal has a lower symmetry."}, "notes": ["The calculation keeps the crystal's symmetry, so it could miss a gap that needs orbitals or charges to order, or atoms to pair.", "The change that spin–orbit coupling makes to the gap is from HSE06 made self-consistent with it.", "A gap that the coupling opens usually lies between inverted bands.", "The remaining notes are on the crystal's structure and ground state.", "The ground state's two gaps alone don't show whether spin–orbit coupling has inverted the bands."], "values": {"band_gap_eV": 0.0, "band_gap_with_spin_orbit_eV": 0.15}, "structure": {"cell": {"a": 4.517, "c": 22.269}, "sites": [["Bi", "3a", 0, 0, 0], ["In", "3b", 0, 0, 0.5], ["Te", "6c", 0, 0, 0.252]], "relaxed_in": "r²SCAN+rVV10", "starting_structure": "a calculated one from the Alexandria database"}, "ground_state": {"method": "r²SCAN+rVV10", "program": "dft", "energy_above_hull_meV_per_atom": 44, "band_gap_eV": 0.0, "band_gap_with_spin_orbit_eV": 0.13, "magnetic_order": "none"}, "notes_on_the_results": {"notes": ["The valence and conduction bands overlap, by at least 0.20 eV."]}, "run_times": {"this_property": ["HSE06 single point with band energies (4 atoms, 108 k-points, bands at 4 k-points): 11 s on 16 vCPUs (AMD EPYC).", "HSE06+SOC single point with band energies, 4 runs (4 atoms, 108 k-points): from 77 s (bands at 15 k-points) to 2.8 min (bands at 4 k-points) on 16 vCPUs, summing to 8.1 min.", "Together these used 2.2 vCPU-hours."]}}